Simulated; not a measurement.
{"formula": "Mg3MnO4", "space_group": "Cmmm", "property": "electric field gradients and quadrupole couplings", "method": {"name": "r²SCAN+U (U = 1.7 eV on Mn)", "program": "dft", "known_error": "In our tests on 74 crystals, none a known magnet or with a U, 83 quadrupole couplings lay typically 10% from the measured ones, but small ones can be far off, and in four salts with nearly degenerate d orbitals Fe's Mössbauer splittings were mostly 1.6 to 3 times too large."}, "notes": ["The gradients are for atoms at rest. Vzz is the tensor's principal value of largest size. A coupling is the size of eQVzz/h, for the isotope's tabulated quadrupole moment Q (Stone, IAEA, INDC(NDS)-0833, 2021). A site's number counts its element's sites in the structure's order.", "The gradients are those of the magnetic state, whose order, uneven filling of the orbitals or slight distortion can give a site a gradient or an asymmetry that the structure's symmetry forbids. Where it makes a site's atoms differ, the largest is given. An NQR line leaves out the hyperfine field of that order, which would split it.", "The remaining notes are on the crystal's structure and ground state.", "In our tests on oxides of divalent Mn or Ni, the gap in r²SCAN with a U was mostly too narrow, by up to 1.8 eV.", "r²SCAN+U can choose the wrong magnetic order, or give one to a crystal that really has none."], "caution": "Some of these results are doubtful; see the notes after them.", "structure": {"cell": {"a": 6.057, "b": 8.551, "c": 3.013}, "sites": [["Mg", "2a", 0, 0, 0], ["Mg", "4f", 0.25, 0.25, 0.5], ["Mn", "2b", 0.5, 0, 0], ["O", "4h", 0.239, 0, 0.5], ["O", "4i", 0, 0.2453, 0]], "relaxed_in": "r²SCAN+U (U = 1.7 eV on Mn)", "starting_structure": "a calculated one from the Alexandria database"}, "values": {"sites": {"Mg1": {"Vzz_1e21_V_per_m2": -0.22, "asymmetry": 0.2, "isotope": "25Mg", "quadrupole_coupling_size_MHz": 1.05, "highest_NQR_line_MHz": 0.313}, "Mg2": {"Vzz_1e21_V_per_m2": -0.24, "asymmetry": 0.94, "isotope": "25Mg", "quadrupole_coupling_size_MHz": 1.15, "highest_NQR_line_MHz": 0.307}, "Mn": {"Vzz_1e21_V_per_m2": 0.75, "asymmetry": 0.3, "Vzz_axis": "along c", "isotope": "55Mn", "quadrupole_coupling_size_MHz": 5.96, "highest_NQR_line_MHz": 1.76}, "O1": {"Vzz_1e21_V_per_m2": -0.173, "asymmetry": 0.97, "isotope": "17O", "quadrupole_coupling_size_MHz": 0.107, "highest_NQR_line_MHz": 0.028}, "O2": {"Vzz_1e21_V_per_m2": -0.22, "asymmetry": 0.93, "isotope": "17O", "quadrupole_coupling_size_MHz": 0.136, "highest_NQR_line_MHz": 0.036}}}, "ground_state": {"method": "r²SCAN+U", "program": "dft", "energy_above_hull_meV_per_atom": 21, "magnetic_order": "antiferromagnetic"}, "notes_on_the_results": {"notes": ["By Löwdin's projections, Mn's d orbitals hold 5.30 electrons, and dxy + dx²−y² − (dxz + dyz)/2 − dz² is +0.01, with z along the axis of Vzz. These counts move charge from anions to cations, so they compare only between sites with like neighbours, and to about 0.03 electron. A positive imbalance makes Vzz more positive, but uneven p orbitals, which aren't counted, often outweigh it.", "Where the asymmetry is near 1, Vzz's sign and axis say little."]}, "run_times": {"this_property": ["r²SCAN+U single point with electric field gradients (16 atoms, 216 k-points, spin-polarised): 16 s on 16 vCPUs (AMD EPYC).", "r²SCAN+U single point (16 atoms, 216 k-points, spin-polarised): 16 s on 16 vCPUs (AMD EPYC).", "Together these used 8.5 vCPU-minutes."]}}